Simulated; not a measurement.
{"title": "SiH₄(g) → SiH₃* + H*, at two neighbouring atoms of a step's edge (bare C and bare C) on otherwise H-covered 4H-SiC(0001) with bilayer steps", "sort": "dissociative adsorption", "process": "epitaxy on 4H-SiC from the vapour, or its doping, pretreatment or contamination", "equation": "SiH₄(g) → SiH₃* + H*", "surface": "H-covered 4H-SiC(0001) with bilayer steps: the face that ends in Si, with a strip of the top bilayer, four zigzag chains wide, that runs along ⟨11-20⟩ and repeats every eight. The slab is two atomic layers thinner between the strips. The site is at the edge that ends in atoms with one dangling bond each. At the other edge, a top atom of Si is bonded to the lower terrace, and one of C bears two H. The terraces are far narrower than an off-axis wafer's, and only one of the polytype's two sorts of bilayer is on top. Each dangling bond bears H, except at the reacting site. The site is two neighbouring atoms of a step's edge (C and C), which are bare. What it costs to uncover a site isn't counted. In the equation, * marks a group on the surface.", "molecules": ["silane"], "series": [{"series": "dissociative adsorption, as the face changes (reaction: SiH₄(g) → SiH₃* + H*; crystal: 4H-SiC; cover of the other sites: H)", "what_changes": "the face", "here": "(0001) with bilayer steps, at two neighbouring atoms of a step's edge (bare C and bare C)"}, {"series": "dissociative adsorption, as the reaction changes (crystal: 4H-SiC; face: (0001) with bilayer steps; cover of the other sites: H; at two neighbouring atoms of a step's edge (bare C and bare C))", "what_changes": "the reaction", "here": "SiH₄(g) → SiH₃* + H*"}, {"series": "dissociative adsorption, as the site changes (reaction: SiH₄(g) → SiH₃* + H*; crystal: 4H-SiC; face: (0001) with bilayer steps; cover of the other sites: H)", "what_changes": "the site", "here": "at two neighbouring atoms of a step's edge (bare C and bare C)"}], "method": {"slab": "The slab has 6 atomic layers, and was built at the bulk's r²SCAN+rVV10 lattice constants. Its lowest two layers are held, as is the underside's ending of H. The top's reconstruction and cover were chosen, and weren't tested against others. For this record DFT relaxed all but the 96 held atoms of the slab's 222 (Si₈₀C₈₀H₆₂), in a periodic cell of 12.30 by 21.30 Å at 90° (2.62 nm²) that is 22.5 Å high.", "dft": "Plane-wave PAW DFT in our DFT code, with a cutoff of 510 eV (around which the plane waves fade out), the single k-point (0.25, 0.25), Gaussian smearing of 0.02 eV and a dipole correction. Each gas is one molecule in a box, at the same cutoff. Structures were converged on r²SCAN+rVV10's own forces, to 0.03 eV/Å unless a doubt says otherwise, by our optimiser, in which a learned potential only chooses the next point. Each energy is then a single point with a search for lower electronic states, magnetic ones included. The values in HSE06-D3(BJ), rev-vdW-DF2 and RPBE are such single points on r²SCAN+rVV10's structures, and not those methods' own minima or saddles. RPBE has no dispersion term, so can put a state that dispersion binds, as it does a large adsorbed molecule, far too high.", "search": "Paths were searched with the potential PET-MAD (PET-MAD-S 1.6, learned from r²SCAN without spin), with D3(BJ) added. From 2 choices of reacting atoms it relaxed 284 poses with the bonds half made, tried to climb from 2 of them to saddles, and drove the bonds from 30 other starts, and found 30 paths, repeats included. One of the lowest paths was then tried in DFT. Each saddle has a negative curvature in DFT, and was followed down on both sides. A lower path, or another reaction altogether, may exist. Any barrier between the gas and the path's start wasn't searched for in DFT.", "zero_point_terms": "They are harmonic, from the vibrations of 15 atoms at and around the reacting bonds, with all the others held. Each is for r²SCAN+rVV10's own states, and needn't suit a method whose value is between others.", "warnings": "The optimiser's points go through the program's interface for dynamics, which can warn of a trajectory's energy whenever the search jumps to an unrelated structure. A real change of electronic state at a given structure shows against its single point, and is then listed as a doubt."}, "known_errors": ["This sort of step missed our check against measurements. Against 3 measured activation energies of hydrides' and HCl's sticking on Si(001) and Ge(001), with zero-point terms added and the lowest of our mechanisms for each, r²SCAN+rVV10 was off by 0.33 eV on average (98% of their mean size), and too low in each. On the same structures the error was 0.26 eV (77%) in HSE06-D3(BJ), 0.21 eV (62%) in rev-vdW-DF2, 0.19 eV (57%) in RPBE. An apparent activation energy of sticking is only a rough measure of the saddle's energy from the gas.", "In 94 random steps of this kind, a second search with two to four times the tries found a path more than 0.1 eV lower, or one with no barrier, in 6, where barriers averaged 1.0 eV. Six slower ones hadn't ended, and neither search can find a mechanism that wasn't among its routes.", "On our structures, mostly of non-metals, VASP's single points repeated 133 of r²SCAN+rVV10's barriers to 0.008 eV on average (1% of their mean size), and 159 reaction energies to 0.012 eV (1%). A finer k-mesh moved such values by under 0.01 eV on average (under 1%), and by 0.17 eV at most.", "Energies are electronic ones, extrapolated to no smearing, with no zero-point, thermal or entropy terms and no spin–orbit coupling. They hold for this slab and coverage, and the slab's size wasn't varied for this case."], "doubts": ["Some of these results are doubtful; see the notes after them."], "reacting_bonds": {"site_and_mechanism": "SiH₃ goes to a surface C atom and H to the other", "bonds_to_form": ["Si223–C30", "H224–C31"], "bonds_to_break": ["Si223–H224"]}, "outcome": "One saddle was found on the path.", "values": [{"quantity": "barrier, for a part of the step", "definition": "The energy of the saddle less that of the path's start.", "eV": {"r²SCAN+rVV10": 0.23, "HSE06-D3(BJ)": 0.17, "rev-vdW-DF2": 0.17, "RPBE": 0.35}, "agreement": "The slab's 3 methods with dispersion span 0.06 eV, or 26% of r²SCAN+rVV10's value.", "zero_point_term_to_add_eV": {"r²SCAN+rVV10": -0.08}}, {"quantity": "saddle's energy from the gas, for a part of the step", "definition": "The energy of the saddle less that of the reactants apart. It's negative where the saddle lies below the gas's level.", "eV": {"r²SCAN+rVV10": 0.02, "HSE06-D3(BJ)": -0.14, "rev-vdW-DF2": -0.06, "RPBE": 0.47}, "agreement": "The slab's 3 methods with dispersion lie on both sides of zero, and span 0.16 eV.", "zero_point_term_to_add_eV": {"r²SCAN+rVV10": -0.06}}, {"quantity": "reverse barrier, for a part of the step", "definition": "The energy of the saddle less that of the path's end.", "eV": {"r²SCAN+rVV10": 3.8, "HSE06-D3(BJ)": 4.07, "rev-vdW-DF2": 3.8, "RPBE": 3.55}, "agreement": "The slab's 3 methods with dispersion span 0.27 eV, or 7% of r²SCAN+rVV10's value.", "zero_point_term_to_add_eV": {"r²SCAN+rVV10": -0.27}}, {"quantity": "largest rise", "definition": "Each method's own largest rise from one state to a later one, between the reactants and the products, among the states that it calculated. In r²SCAN+rVV10 it's from the path's start to the saddle.", "eV": {"r²SCAN+rVV10": 0.23, "HSE06-D3(BJ)": 0.17, "rev-vdW-DF2": 0.17, "RPBE": 0.47}, "agreement": "The slab's 3 methods with dispersion span 0.06 eV, or 26% of r²SCAN+rVV10's value.", "zero_point_term_to_add_eV": {"r²SCAN+rVV10": -0.08}}, {"quantity": "adsorption energy", "definition": "The energy of the path's start less that of the reactants apart. It's negative where the gas binds, before it reacts. Only places near the reacting sites were searched.", "eV": {"r²SCAN+rVV10": -0.21, "HSE06-D3(BJ)": -0.31, "rev-vdW-DF2": -0.22, "RPBE": 0.11}, "agreement": "The slab's 3 methods with dispersion agree on the sign, and span 0.10 eV, or 48% of r²SCAN+rVV10's value. RPBE, without dispersion, has the opposite sign to r²SCAN+rVV10.", "zero_point_term_to_add_eV": {"r²SCAN+rVV10": 0.02}}, {"quantity": "reaction energy", "definition": "The energy of the path's end less that of the reactants apart. It's negative where the step releases energy. The product is the minimum in which this path ends, and may not be the lowest.", "eV": {"r²SCAN+rVV10": -3.78, "HSE06-D3(BJ)": -4.21, "rev-vdW-DF2": -3.86, "RPBE": -3.08}, "agreement": "The slab's 3 methods with dispersion agree on the sign, and span 0.43 eV, or 11% of r²SCAN+rVV10's value. RPBE, without dispersion, has the same sign as r²SCAN+rVV10.", "zero_point_term_to_add_eV": {"r²SCAN+rVV10": 0.21}}], "notes": ["Where two minima follow each other on the path, the saddle between them wasn't located. They can differ in conformation or in bonding.", "No rate is given, since the barrier or the vibrations that were calculated don't support one.", "rev-vdW-DF2's values are less sure, since the program warned of the saddle (changed order).", "RPBE's values are less sure, since the program warned of the saddle (changed order)."], "states": {"about": "All of these are r²SCAN+rVV10's, unless a key names another method. An atom's number is its place in the cell, and a bonded neighbour is any atom within about 1.3 times the sum of the covalent radii, which at a saddle can be a mere contact. Energies count from the surface before the step, with any arriving gas far away. An imaginary wavenumber is from DFT's curvature along a direction that the optimiser's model gave, so its size is a lower limit. Stiff vibrations are the harmonic ones above 1300 cm⁻¹, of the atoms around the reacting bonds alone. Bader's charges are left out where their basins were doubtful, and on a slab with covalent bonds between like atoms, where their signs can mislead. Löwdin's are on another scale, and are too positive by the electrons that their orbitals miss, as their mean shows. Atoms' moments are Hirshfeld's. A slab's gap and edges are those of the whole thin slab at its k-points, surface states and underside included, so they aren't the material's own. Those points omit Γ, so they can overstate even the slab's gap, and serve only to compare states. Where a molecule has no bound empty level, its LUMO is a state of its box. The dipole is the whole cell's, and is positive where its positive end is on top.", "in_order": [{"state": "the surface before the step", "is": "a minimum", "stiff_vibrations_per_cm": [2179, 2180, 2191], "bonded_neighbours_Å": {"C30": "Si15 1.84, Si14 1.85, Si46 1.85", "C31": "Si15 1.84, Si16 1.85, Si47 1.85"}, "loewdin_charges_e": {"C30": -0.78, "C31": -0.78, "mean of all atoms": 0.04}, "moments_muB": {"cell": 2.0, "C31": 0.61, "C30": 0.61, "Si15": 0.11}, "gap_eV": {"r²SCAN+rVV10": 1.62, "HSE06-D3(BJ)": 2.3}, "band_edges_from_the_vacuum_eV": {"r²SCAN+rVV10": {"highest_filled": -5.94, "lowest_empty": -4.33}, "HSE06-D3(BJ)": {"highest_filled": -6.32, "lowest_empty": -4.02}}, "dipole_e_Å": -2.42}, {"state": "the arriving gas", "is": "a molecule of SiH₄", "lengths_Å": {"Si223–H224": 1.48}, "stiff_vibrations_per_cm": [2237, 2242, 2243, 2244], "bonded_neighbours_Å": {"Si223": "H226 1.48, H225 1.48, H224 1.48, H227 1.48", "H224": "Si223 1.48"}, "loewdin_charges_e": {"Si223": 0.56, "H224": -0.08, "mean of all atoms": 0.05}, "homo_lumo_gap_eV": {"r²SCAN+rVV10": 8.81, "HSE06-D3(BJ)": 9.0}}, {"state": "the path's start", "is": "a minimum", "energy_eV": -0.21, "lengths_Å": {"Si223–C30": 4.15, "H224–C31": 3.0, "Si223–H224": 1.48}, "stiff_vibrations_per_cm": [2177, 2179, 2188, 2220, 2224, 2235, 2239], "bonded_neighbours_Å": {"C30": "Si15 1.84, Si14 1.84, Si46 1.85", "C31": "Si15 1.84, Si16 1.85, Si47 1.85", "Si223": "H227 1.48, H226 1.48, H224 1.48, H225 1.48", "H224": "Si223 1.48"}, "loewdin_charges_e": {"C30": -0.78, "C31": -0.78, "Si223": 0.54, "H224": -0.09, "mean of all atoms": 0.04}, "moments_muB": {"cell": 2.0, "C31": 0.6, "C30": 0.6}, "gap_eV": {"r²SCAN+rVV10": 1.63, "HSE06-D3(BJ)": 2.32}, "dipole_e_Å": -2.41}, {"state": "the saddle", "is": "a saddle", "energy_eV": 0.02, "lengths_Å": {"Si223–C30": 4.29, "H224–C31": 1.57, "Si223–H224": 1.63}, "angles_deg": {"H224–Si223–C30": 50, "Si223–H224–C31": 163}, "imaginary_wavenumber_per_cm": 904, "stiff_vibrations_per_cm": [2169, 2175, 2181, 2209, 2228, 2241], "bonded_neighbours_Å": {"C30": "Si15 1.84, Si14 1.85, Si46 1.85", "C31": "Si15 1.85, Si16 1.86, Si47 1.86", "Si223": "H227 1.48, H225 1.48, H226 1.48, H224 1.63", "H224": "Si223 1.63"}, "loewdin_charges_e": {"C30": -0.78, "C31": -0.84, "Si223": 0.48, "H224": 0.0, "mean of all atoms": 0.04}, "moments_muB": {"cell": 2.0, "C30": 0.61, "C31": 0.41, "Si223": 0.27}, "gap_eV": {"r²SCAN+rVV10": 1.12, "HSE06-D3(BJ)": 1.78}, "dipole_e_Å": -2.39}, {"state": "intermediate 1", "is": "a minimum", "energy_eV": -0.62, "lengths_Å": {"Si223–C30": 4.74, "H224–C31": 1.1, "Si223–H224": 2.81}, "stiff_vibrations_per_cm": [2170, 2176, 2184, 2203, 2236, 2244, 2938], "bonded_neighbours_Å": {"C30": "Si14 1.85, Si15 1.85, Si46 1.85", "C31": "H224 1.10, Si15 1.87, Si16 1.87, Si47 1.88", "Si223": "H227 1.48, H225 1.48, H226 1.48", "H224": "C31 1.10"}, "loewdin_charges_e": {"C30": -0.78, "C31": -0.94, "Si223": 0.37, "H224": 0.2, "mean of all atoms": 0.04}, "moments_muB": {"cell": 2.0, "Si223": 0.74, "C30": 0.61}, "gap_eV": {"r²SCAN+rVV10": 1.46, "HSE06-D3(BJ)": 2.08}, "dipole_e_Å": -2.4}, {"state": "the path's end", "is": "a minimum", "energy_eV": -3.78, "lengths_Å": {"Si223–C30": 1.91, "H224–C31": 1.1, "Si223–H224": 3.16}, "stiff_vibrations_per_cm": [2170, 2178, 2187, 2205, 2209, 2291, 3025], "bonded_neighbours_Å": {"C30": "Si15 1.90, Si14 1.90, Si223 1.91, Si46 1.92", "C31": "H224 1.10, Si16 1.87, Si15 1.88, Si47 1.88", "Si223": "H225 1.47, H226 1.49, H227 1.49, C30 1.91", "H224": "C31 1.10"}, "loewdin_charges_e": {"C30": -0.99, "C31": -0.94, "Si223": 0.68, "H224": 0.21, "mean of all atoms": 0.04}, "gap_eV": {"r²SCAN+rVV10": 3.35, "HSE06-D3(BJ)": 3.98}, "dipole_e_Å": -2.43}]}, "structures": {"about": "Positions in Å of the reacting groups and the atoms that hold them, with the vacuum along +z. The slab is periodic in its plane, so two bonded atoms may be printed a cell apart. The minima and saddles are r²SCAN+rVV10's.", "the path's start": "Si14 3.06 8.78 12.76; Si15 6.15 8.79 12.77; Si16 9.24 8.78 12.76; C30 4.61 9.50 12.06; C31 7.69 9.50 12.06; Si46 4.61 9.75 10.23; Si47 7.69 9.75 10.23; Si223 6.18 12.36 14.63; H224 7.38 11.65 14.13; H225 4.97 11.72 14.07; H226 6.14 12.28 16.11; H227 6.23 13.78 14.21", "the saddle": "Si14 3.06 8.78 12.76; Si15 6.16 8.77 12.76; Si16 9.23 8.77 12.75; C30 4.61 9.50 12.06; C31 7.69 9.57 12.10; Si46 4.61 9.75 10.23; Si47 7.69 9.76 10.25; Si223 7.43 11.98 14.14; H224 7.67 10.90 12.94; H225 6.00 11.87 14.52; H226 8.29 11.56 15.28; H227 7.76 13.37 13.74", "the path's end": "Si14 3.08 8.74 12.76; Si15 6.16 8.74 12.75; Si16 9.23 8.76 12.75; C30 4.62 9.70 12.21; C31 7.69 9.62 12.12; Si46 4.62 9.78 10.29; Si47 7.69 9.74 10.24; Si223 4.71 11.16 13.44; H224 7.69 10.63 12.54; H225 4.45 12.53 12.96; H226 3.72 10.90 14.52; H227 6.06 11.19 14.06"}, "notes_on_the_results": {"doubts": ["The total spin changes between intermediate 1 and the path's end. The crossing between the spin states wasn't calculated, and may lie higher or slow the step.", "The program warned of the electronic state or energy of the saddle (changed order)."]}, "run_times": ["relaxations with the learned potential PET-MAD and D3(BJ) (222 atoms): 36 s on 8 vCPUs (Intel Xeon).", "r²SCAN+rVV10 relaxation in our DFT code, with the learned potential PET-MAD choosing the steps, 10 runs (222 to 227 atoms): 77 to 453 s each on 16 vCPUs (AMD EPYC).", "r²SCAN+rVV10 single point in our DFT code, with a search for lower electronic states, 14 runs (222 to 227 atoms): 212 to 1,204 s each on 16 vCPUs (AMD EPYC, Intel Xeon).", "search for the step's paths with the learned potential PET-MAD and D3(BJ), 2 runs (227 atoms): 4,195 to 9,575 s each on 16 vCPUs (AMD EPYC, Intel Xeon).", "r²SCAN+rVV10 relaxation of a molecule in our DFT code, with the learned potential PET-MAD choosing the steps (5 atoms): 19 s on 8 vCPUs (AMD EPYC).", "r²SCAN+rVV10 single point of a molecule in our DFT code, with a search for lower electronic states (5 atoms): 20 s on 8 vCPUs (AMD EPYC).", "r²SCAN+rVV10 search for saddles and their ends in our DFT code, with the learned potential PET-MAD choosing the steps, 2 runs (227 atoms): 8,006 to 14,459 s each on 16 vCPUs (AMD EPYC).", "search for the lowest product with the learned potential PET-MAD and D3(BJ) (227 atoms): 654 s on 16 vCPUs (AMD EPYC).", "rev-vdW-DF2 single point of a molecule in our DFT code, with a search for lower electronic states (5 atoms): 10 s on 8 vCPUs (AMD EPYC).", "RPBE single point of a molecule in our DFT code, with a search for lower electronic states (5 atoms): 6 s on 8 vCPUs (AMD EPYC).", "HSE06-D3(BJ) single point of a molecule in our DFT code, with a search for lower electronic states (5 atoms): 15 s on 8 vCPUs (AMD EPYC).", "ωB97M-V single point of a molecule in our DFT code, with a search for lower electronic states (5 atoms): 37 s on 8 vCPUs (AMD EPYC).", "rev-vdW-DF2 single point in our DFT code, with a search for lower electronic states, 3 runs (222 to 227 atoms): 142 to 289 s each on 16 vCPUs (AMD EPYC).", "RPBE single point in our DFT code, with a search for lower electronic states, 3 runs (222 to 227 atoms): 141 to 233 s each on 16 vCPUs (AMD EPYC).", "HSE06-D3(BJ) single point in our DFT code, with a search for lower electronic states, 2 runs (222 to 227 atoms): 22 to 53 s each on one H200.", "ωB97M-V single point in our DFT code, with a search for lower electronic states, 3 runs (222 to 227 atoms): 75 to 100 s each on one H200.", "HSE06-D3(BJ) single point in our DFT code, with a search for lower electronic states (227 atoms): 29 s on one H100.", "r²SCAN+rVV10 force constants by finite differences in our DFT code, 7 runs (222 to 227 atoms): 1,431 to 4,324 s each on 16 vCPUs (AMD EPYC, Intel Xeon).", "r²SCAN+rVV10 force constants by finite differences in our DFT code (5 atoms): 48 s on 8 vCPUs (AMD EPYC).", "rev-vdW-DF2 single points on 4 structures in our DFT code, with a search for lower electronic states (227 atoms): 801 s on 16 vCPUs (AMD EPYC).", "RPBE single points on 4 structures in our DFT code, with a search for lower electronic states (227 atoms): 839 s on 16 vCPUs (AMD EPYC).", "HSE06-D3(BJ) single points on 4 structures in our DFT code, with a search for lower electronic states (227 atoms): 112 s on one H200."]}